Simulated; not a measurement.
{"formula": "In2NpI4Br2", "space_group": "C2/m", "property": "relaxed structure and formation energy", "method": {"name": "r²SCAN+U (U = 1 eV on Np)", "program": "dft", "known_error": "On 18 oxides and halides of Np and Pu in our tests, each left out of the fit of its elements' energies, it missed measured formation enthalpies by 0.04 eV per atom on average, but, partly against estimated enthalpies, it put some halides 0.05 to 0.27 too low."}, "notes": ["A learned potential took the relaxation's first steps, and DFT finished it. No distortion of lower symmetry was looked for, except any that an order of spins or orbitals brings, so the crystal may be unstable against one.", "The values with spin–orbit coupling rest on a further run, with no atom moved and the spins started along c. All the others leave it out.", "The hull is built from a list of measured and predicted phases of these elements, in the same method. Most of those were relaxed by a learned potential and then loosely by DFT, which in a few left the potential's cell as it was.", "The energies of the metals with a U, and of O₂, F₂ and Cl₂, each have a shift that is fitted to measured formation enthalpies.", "In our tests on halides, partly against estimated enthalpies, the method favoured trivalent Np too much, by up to 0.25 eV per atom, which bears on the energy above the hull.", "Our list of phases has no other structure of this formula, so none was compared.", "The moments on neptunium are the spins alone, without the orbital moment, which opposes the spin and is usually as large or larger. The real moments on neptunium, and their order, may be quite different, or they may vanish.", "Neptunium has no stable isotope, so this crystal is radioactive.", "Its gap is called direct or indirect in the zone of the magnetic cell, which is twice as large as the crystal's primitive cell and folds its bands.", "The formation energy isn't corrected for spin–orbit coupling.", "In our tests on NpO₂ and PuO₂, the gap in r²SCAN+U was 0.9 to 1.4 eV too narrow (against the measured gaps in McCleskey et al., J. Appl. Phys. 113, 013515, 2013).", "r²SCAN+U can choose the wrong magnetic order, or give one to a crystal that really has none."], "caution": "Some of these results are doubtful; see the notes after them.", "values": {"formation_energy_eV_per_atom": -0.99, "energy_above_hull_meV_per_atom": 144, "band_gap_eV": 1.22, "gap_is_direct": true, "least_direct_gap_eV": 1.22, "density_g_per_cm3": 4.83, "volume_Å3_per_atom": 43.3, "magnetic_order": "antiferromagnetic", "kind_of_order_is_decided_in_this_method": false, "net_moment_μB_per_formula_unit": 0.0, "band_gap_with_spin_orbit_eV": 1.17, "dimensions_of_bonding": 3, "is_polar": false, "nearest_neighbours_Å": {"Np–Br": 2.74, "Np–I": 3.02, "In–Br": 3.33}, "neighbours": {"In": "1 Br at 3.33 Å and 4 I (2 at 3.33 and 2 at 3.61 Å)", "Np": "2 Br at 2.74 Å (180° apart) and 4 I at 3.02 Å [NpBr₂I₄ octahedron]", "I": "1 Np at 3.02 Å and 2 In at 3.33 and 3.61 Å", "Br": "1 Np at 2.74 Å and 1 In at 3.33 Å"}, "lowest_mixture_of_other_formulas": [{"formula": "In2I3", "space_group": "P2_12_12_1", "share_of_atoms": 0.556, "formation_energy_eV_per_atom": -0.601, "structure_is_by_analogy": true}, {"formula": "NpBr3", "space_group": "P6_3/m", "share_of_atoms": 0.296, "formation_energy_eV_per_atom": -1.975, "structure_is_from": "the Materials Project"}, {"formula": "NpI3", "space_group": "Cmcm", "share_of_atoms": 0.148, "formation_energy_eV_per_atom": -1.453, "structure_is_from": "the Materials Project"}], "energy_above_that_mixture_meV_per_atom": 144}, "structure": {"cell": {"a": 13.717, "b": 8.334, "c": 7.032, "beta": 104.17}, "sites": [["In", "4i", 0.286, 0, 0.7835], ["Np", "2a", 0, 0, 0], ["I", "8j", 0.0994, 0.2513, 0.8017], ["Br", "4i", 0.1659, 0, 0.3102]], "relaxed_in": "r²SCAN+U (U = 1 eV on Np)", "before_relaxation": {"source": "a calculated one from the Alexandria database", "space_group": "C2/m", "cell": {"a": 14.17, "b": 8.408, "c": 7.468, "beta": 111.49}, "sites": [["In", "4i", 0.2663, 0, 0.7918], ["Np", "2a", 0, 0, 0], ["I", "8j", 0.0865, 0.2497, 0.8118], ["Br", "4i", 0.1797, 0, 0.3124]]}}, "notes_on_the_results": {"notes": ["Through its 4 I and 1 Br, In shares edges with 2 In and 1 Np, and corners with 3 Np. Through its 4 I and 2 Br, Np shares edges with 2 In, and corners with 6 In.", "The formation energy is relative to tetragonal In, Np's fitted energy, solid I₂ and solid Br₂.", "The magnetic order is undecided, since the lowest states are too close to rank with confidence. The spins lie 7.0 Å or more apart and hardly couple, so they would be paramagnetic at all but the lowest temperatures.", "The gap depends on the order: in r²SCAN+U and on the same k-points, another state, with a net moment of 3.0 μB per formula unit, has a gap that is 0.08 eV narrower.", "Occupations of the f shells' natural orbitals, out of 1 for each spin, with U = 1 eV on Np: Np, majority 1.00 × 3, 0.20, 0.18 × 2, 0.00 and minority 0.10, 0.09, 0.08, 0.02 × 3, 0.00. These 5f orbitals are found without spin–orbit coupling, which would mix them, so the real states are combinations of them.", "The electrons with a U may settle in several states, and this is the lowest that a search found in this cell."]}, "run_times": {"relaxation_and_ground_state": ["The learned potential PET-OMat, first guess at the structure, which DFT may not use (9 atoms): 15 s on 4 vCPUs (Intel Xeon).", "r²SCAN+U single point, 11 runs (spin-polarised): from 32 s (9 atoms, 30 k-points, light settings) to 3.9 min (9 atoms, 24 k-points) on 4 vCPUs (Intel Xeon), summing to 18 min.", "r²SCAN+U single point, 6 runs (18 atoms, spin-polarised, light settings): from 27 s to 52 s (both of those: 18 k-points) on 16 vCPUs (Intel Xeon), summing to 3.5 min.", "r²SCAN+U search for the lowest filling of the orbitals, 2 runs (spin-polarised, light settings): 97 s (18 atoms, 4 k-points) and 3.5 min (9 atoms, 6 k-points) on 4 vCPUs (Intel Xeon).", "r²SCAN+U relaxation, 7 runs (spin-polarised): from 47 s (9 atoms, 30 k-points, 2 steps) to 4.5 min (18 atoms, 72 k-points, 2 steps) on 16 vCPUs, summing to 19 min.", "r²SCAN+U single point with band energies, 3 runs (18 atoms, spin-polarised): from 41 s (12 k-points, bands at 12 k-points) to 2.6 min (72 k-points, bands at 59 k-points) on 16 vCPUs (Intel Xeon), summing to 5.6 min.", "r²SCAN+U+SOC single point with band energies (18 atoms, 12 k-points, bands at 12 k-points): 10 min on 16 vCPUs (Intel Xeon).", "Together these used 12 vCPU-hours."]}}